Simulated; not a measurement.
{"formula": "Ce5C6Br3", "space_group": "C2/m", "property": "surface energy and work function", "of": {"face": "(3 1 -4)", "termination": "2 Ce, with CeC6Br3 at 0.27 Å beneath it as cut"}, "method": {"name": "r²SCAN on a slab", "program": "dft", "known_error": "In our r²SCAN tests on four faces of Fe and Ni, work functions were 0.25 to 1.0 eV too low, and Fe's mean surface energy matched measurement; other magnets' are untested."}, "notes": ["The slab was started in the crystal's magnetic order, and no other was tried at the face.", "Its f electrons can settle in other orbitals than the crystal's, which isn't checked directly. In our tests that moved a metal's surface energy by about 0.1 J/m², and made an oxide's far too high.", "The surface stress is rough: in our test on one face of a metal, it went from 0.8 to 1.9 N/m with the mesh and the thickness.", "The moments are sizes, for each element's outermost atoms, however deep those lie. Each is within a sphere whose radius is about 0.4 of its atom's shortest bond, so a change in that bond at the face changes the value by that alone.", "The slab is bare and stoichiometric. A learned potential (PET-OMat) chose its cut and starting positions, from which r²SCAN relaxed it, with its middle held. A reconstruction may have been missed, and no other thickness was tried.", "The remaining notes are on the crystal's structure and ground state.", "r²SCAN leaves the 4f electron of trivalent Ce at the Fermi level, which can make an insulator a metal. A partly filled 4f shell has several states in r²SCAN, and a calculation can end in one that is up to 0.1 eV per atom above the lowest.", "r²SCAN can give a metal moments that are too large, or that the real one lacks, and can choose the wrong order."], "caution": "Some of these results are doubtful; see the notes after them.", "values": {"surface_energy_J_per_m2": 0.55, "work_function_eV": 2.68, "tensile_surface_stress_averaged_over_directions_N_per_m": 0.6, "outer_atoms_move_out_from_slab_middle_A": {"Ce": -0.07}, "moment_within_spheres_of_topmost_atoms_μB": {"Ce": 0.95}, "their_moment_within_spheres_in_the_crystal_μB": {"Ce": 0.82}}, "structure": {"cell": {"a": 22.606, "b": 3.906, "c": 16.472, "beta": 124.15}, "sites": [["Ce", "4i", 0.0001, 0, 0.3966], ["Ce", "4i", 0.0022, 0, 0.8985], ["Ce", "4i", 0.33, 0, 0.6191], ["Ce", "4i", 0.3344, 0, 0.4004], ["Ce", "4i", 0.3384, 0, 0.8518], ["C", "4i", 0.1281, 0, 0.2308], ["C", "4i", 0.1297, 0, 0.4673], ["C", "4i", 0.1983, 0, 0.2858], ["C", "4i", 0.2002, 0, 0.5169], ["C", "4i", 0.4644, 0, 0.4803], ["C", "4i", 0.4641, 0, 0.9649], ["Br", "4i", 0.1691, 0, 0.0137], ["Br", "4i", 0.1695, 0, 0.7489], ["Br", "4i", 0.4847, 0, 0.2383]], "relaxed_in": "r²SCAN", "starting_structure": "a calculated one from the Materials Project", "slab": {"atoms": 112, "thickness_A": 11.3, "surface_cell": {"a": 12.74, "b": 16.89, "gamma": 80.9}}}, "ground_state": {"method": "r²SCAN", "program": "dft", "energy_above_hull_meV_per_atom": 21, "magnetic_order": "antiferromagnetic", "kind_of_order_is_decided_in_this_method": false}, "notes_on_the_results": {"notes": ["Relaxing moves Br atoms by up to 1.9 Å, so the values are of a face that has rearranged, and may no longer end as it was cut.", "The final run, on a finer mesh than the relaxation's, leaves forces of up to 0.09 eV/Å, so the moves are rough.", "The cut breaks 11.3 Ce–C (2.60 to 2.86 Å), 3.8 Ce–Br (3.03 to 3.12 Å) and 0.9 Ce–Ce (3.40 to 3.41 Å) bonds per nm², for the two new faces together.", "The remaining notes are on the crystal's structure and ground state.", "Two compounds that might be among its lowest competing phases, Ce₁₂C₆Br₁₇ (structure by analogy, space group C2/c, with 70 atoms in its primitive cell) and Ce₃C₂Br₃ (from the Materials Project, space group C222_1, with 64 atoms in its primitive cell), went uncalculated, so the energy above the hull may be too low.", "The magnetic order is undecided, since the lowest states are too close to rank with confidence.", "In its magnetic order, a distortion shifts atoms by up to 0.03 Å, which is averaged out in the structure that is given."]}, "run_times": {"this_property": ["The learned potential PET-OMat, first guess at the structure, which DFT may not use (56 atoms): 14 s on 4 vCPUs (AMD EPYC).", "The learned potential PET-OMat, screening and relaxations of candidate slabs, 4 runs: from 1.9 min (at most 96 atoms, 2 faces) to 20 min (at most 186 atoms, 12 faces) on 16 vCPUs (AMD EPYC), summing to 28 min.", "r²SCAN relaxation in a fixed cell (112 atoms, 9 k-points, spin-polarised, cell with vacuum, 11 steps): 37 min on 32 vCPUs (Intel Xeon).", "r²SCAN relaxation in a fixed cell, 4 runs (56 atoms, spin-polarised, cell with vacuum): from 17 min (15 k-points, 7 steps) to 38 min (20 k-points, 14 steps) on 16 vCPUs (Intel Xeon), summing to 1.9 h.", "r²SCAN single point (112 atoms, 20 k-points, spin-polarised, cell with vacuum): 37 min on 32 vCPUs (Intel Xeon).", "r²SCAN single point, 7 runs (56 atoms, spin-polarised): from 12 min (168 k-points) to 32 min (28 k-points, cell with vacuum) on 16 vCPUs (Intel Xeon), summing to 2.5 h.", "Together these used 117 vCPU-hours.", "These runs were for 5 cuts of its faces together."]}}